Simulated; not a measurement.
{"formula": "MgHfZr2", "space_group": "P4/mmm", "property": "orbital make-up of the electronic states", "method": {"name": "r²SCAN, with Löwdin's projections of the states", "program": "our DFT code", "known_error": "In our tests on 61 crystals, our DFT code and VASP agreed within 0.05 eV on a centre and 1 point on a share nine times in ten, but another choice of orbitals often changes a share by 10 to 60% of itself, and typically moves a centre by 0.1 eV, or by 0.3 for an early metal's d and 0.7 for a metal's p."}, "notes": ["Our DFT code projects the states on free atoms' orbitals, made orthogonal by Löwdin's method, and our own script averages over energy, so counts and shares are approximate.", "A shell's centre is the mean energy of the middle 80% of its filled states, over all its element's atoms, and its marks are the means around their 10% and 90% points. Its count includes its share of the bonds, so a formally empty shell has one too.", "Energies are from the Fermi level, and states are counted down to −17 eV. A shell may have gaps between its marks, so its centre is a mean and needn't be a level. Weight in a distant band can pull a mark far out, and the centre too.", "Densities of states are of both spins, and are converged to about 5%, except beside narrow peaks and in dips. Those at the Fermi level are averaged over about 0.1 eV, so beside a steep edge they take in its tail.", "The rest of the states lies in shells that aren't named, such as most elements' outer s, or in no orbital, as between the atoms. Most metals' empty p shells aren't projected on, so their neighbours' counts and shares take in part of that weight.", "These states are calculated without spin–orbit coupling, which would split Hf 5d."], "values": {"filled_shells": {"Hf 5d": {"electrons_per_atom": 3.0, "centre_eV": -1.55, "lower_mark_eV": -2.9, "upper_mark_eV": -0.5}, "Zr 4d": {"electrons_per_atom": 3.3, "centre_eV": -1.33, "lower_mark_eV": -2.9, "upper_mark_eV": -0.3}}, "states_at_the_fermi_level_per_eV_per_atom": 0.96, "mean_states_per_eV_per_atom_in_ranges_from_the_fermi_level": {"−1.5 to 0 eV": 1.04, "−0.3 to 0 eV": 0.91, "0 to 0.3 eV": 0.84, "0 to 1.5 eV": 0.98}, "shares_at_the_fermi_level_percent": {"Zr 4d": 64, "Hf 5d": 11, "the rest": 25}, "states_at_the_fermi_level_per_eV_per_atom_of_its_element": {"Hf 5d": 0.43, "Zr 4d": 1.24}}, "structure": {"cell": {"a": 3.142, "c": 9.296}, "sites": [["Mg", "1a", 0, 0, 0], ["Hf", "1b", 0, 0, 0.5], ["Zr", "2h", 0.5, 0.5, 0.2617]], "relaxed_in": "r²SCAN", "starting_structure": "a calculated one from the Alexandria database"}, "ground_state": {"method": "r²SCAN", "program": "our DFT code", "energy_above_hull_meV_per_atom": 26, "magnetic_order": "none"}, "notes_on_the_results": {"notes": ["Within 1.5 eV of the Fermi level the density of states, per eV and atom and averaged over about 0.1 eV, is highest (1.49) at +0.90 eV. Within 1.5 eV of the Fermi level it is lowest (0.49) at +0.50 eV."]}, "run_times": {"this_property": ["Our DFT code, r²SCAN single point with density of states (4 atoms, 484 k-points, 3,087-point k-mesh for the density of states): 19 s on 4 vCPUs (AMD EPYC)."]}}